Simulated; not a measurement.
{"formula": "Er(NO3)3", "space_group": "P2_1/c", "property": "effective masses", "method": {"name": "r²SCAN+rVV10 without spin–orbit coupling or phonons, as the bare bands' conductivity masses, averaged over each edge's carriers at 300 K", "program": "Our DFT code and BoltzTraP2 26.3.1"}, "notes": ["The layers lie in the bc plane.", "A carrier's mass is the harmonic mean over directions.", "The distance to the next band is the least at one k-point, among the states within 0.1 eV of the edge.", "A density-of-states mass gives the effective density of states at 300 K, and can lie under the conductivity mass where a band isn't parabolic.", "Real 4f levels, which are left out, can lie within the gap, and then take the place of a band edge.", "The remaining notes are on the crystal's structure and ground state.", "Er is calculated as trivalent, with its 4f electrons held in the core, so their moment and levels are left out. Its PAW file is pslibrary's, regenerated with an added f projector that was set by agreement with VASP.", "The gap in r²SCAN+rVV10 is usually too narrow, but the 4f levels that are left out, above all Pr's and Tb's, can really lie inside a wide gap, and make the real one narrower still."], "caution": "Some of these results are doubtful; see the notes after them.", "values": {"electron_mass_mₑ": 4.1, "electron_masses_by_direction_mₑ": {"along b": 2.6, "along c": 3.3, "normal to the bc plane": 24}, "electron_mass_within_layers_mₑ": 2.9, "electron_density_of_states_mass_mₑ": 3.7, "effective_density_of_conduction_states_at_300_K_per_cm3": 1.8e+20, "conduction_bottom_at": "Γ", "distance_to_the_next_conduction_band_eV": 0.06, "hole_mass_mₑ": 11, "hole_masses_by_direction_mₑ": {"at 2° from c": 6.5, "along b": 13, "at 2° from the normal to the bc plane": 28}, "hole_mass_within_layers_mₑ": 8.6, "hole_density_of_states_mass_mₑ": 9.3, "effective_density_of_valence_states_at_300_K_per_cm3": 7.1e+20, "valence_top_at": "Γ", "distance_to_the_next_valence_band_eV": 0.0}, "structure": {"cell": {"a": 10.832, "b": 6.034, "c": 9.461, "beta": 92.92}, "sites": [["Er", "4e", 0.2368, 0.1787, 0.211], ["N", "4e", 0.0089, 0.1117, 0.6728], ["N", "4e", 0.2881, 0.7301, 0.1957], ["N", "4e", 0.3841, 0.2153, 0.9698], ["O", "4e", 0.0489, 0.2394, 0.5812], ["O", "4e", 0.0798, 0.0686, 0.779], ["O", "4e", 0.0965, 0.5331, 0.8413], ["O", "4e", 0.2206, 0.6768, 0.6012], ["O", "4e", 0.2648, 0.2328, 0.9553], ["O", "4e", 0.3136, 0.5302, 0.1882], ["O", "4e", 0.3307, 0.6548, 0.7966], ["O", "4e", 0.4265, 0.1533, 0.0875], ["O", "4e", 0.445, 0.2384, 0.369]], "relaxed_in": "r²SCAN+rVV10", "starting_structure": "a calculated one from the Materials Project"}, "ground_state": {"method": "r²SCAN+rVV10", "program": "our DFT code", "energy_above_hull_meV_per_atom": 0, "magnetic_order_without_4f_moments": "none"}, "notes_on_the_results": {"on_the_method": {"known_error": "We have no test on bands as narrow as its electrons' and holes', whose masses depend strongly on the functional, and whose real carriers often hop as small polarons."}}, "run_times": {"this_property": ["Our DFT code, r²SCAN+rVV10 single point with band energies, 5 runs (52 atoms, 18 k-points): from 20 s (bands at 30 k-points) to 86 s (bands at 320 k-points) on 16 vCPUs (AMD EPYC), summing to 4.7 min.", "BoltzTraP2, band interpolation and Boltzmann transport (52 atoms, 16 bands, 276 irreducible k-points): 5 s on 4 vCPUs (AMD EPYC).", "Together these used 75 vCPU-minutes."]}}